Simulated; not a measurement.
{"formula": "CuGaAl4Se8", "space_group": "P-42m", "property": "Bader charges", "method": {"name": "r²SCAN, with Bader's analysis of the density", "program": "our DFT code", "known_error": "In our tests on over 100 crystals, our DFT code's and VASP's mean charges of an element differed by 0.01 e in the median, and by about 0.3 e at most, in perchlorates, where our DFT code's match a calculation with all the electrons."}, "notes": ["Sites are numbered by element in the order of the structure's list, and are given only where an element's atoms differ by 0.05 e or more.", "A Bader charge is not an oxidation state: in a salt it's usually smaller, and in an alloy it also counts how the atoms share the space.", "Our own script averages the atoms' charges, and gives any maximum of the density on a bond between two like atoms of a non-metal or metalloid to those atoms.", "The remaining notes are on the crystal's structure and ground state.", "r²SCAN puts Cu's and Ag's filled d levels too high, so such a compound's gap is typically 0.6 to 1.1 eV too narrow, and can close."], "values": {"mean_charges_e": {"Cu": 0.42, "Ga": 1.08, "Al": 2.21, "Se": -1.29}, "charges_of_unlike_sites_e": {"Se1": -1.23, "Se2": -1.35}, "mean_basin_volumes_Å3": {"Cu": 15.4, "Ga": 14.6, "Al": 6.5, "Se": 34.7}}, "structure": {"cell": {"a": 5.458, "c": 11.204}, "sites": [["Cu", "1a", 0, 0, 0], ["Ga", "1b", 0.5, 0.5, 0.5], ["Al", "4m", 0, 0.5, 0.246], ["Se", "4n", 0.2366, 0.2366, 0.382], ["Se", "4n", 0.2573, 0.2573, 0.876]], "relaxed_in": "r²SCAN", "starting_structure": "a calculated one, made by putting other elements into a structure from the Materials Project or the Crystallography Open Database and relaxing it with the learned potential PET-OMat"}, "ground_state": {"method": "r²SCAN", "program": "our DFT code", "energy_above_hull_meV_per_atom": 9, "magnetic_order": "none"}, "run_times": {"this_property": ["Our DFT code, r²SCAN single point with Bader charges (14 atoms, 128 k-points): 37 s on 4 vCPUs (AMD EPYC)."]}}